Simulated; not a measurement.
{"material": "amorphous SiO₂/largely crystalline HfO₂ with an oxide layer of 75% Be and 25% Li", "family": "dipole layers between amorphous silica and largely crystalline hafnia", "design": {"dopant": "Li", "codopant": "Be", "share": 75}, "added_cations_1e14_per_cm2": {"Be": 5.44, "Li": 1.81}, "method": "Learned potentials made this structure. NEP89 quenched the two films, and PET-MAD relaxed them, and then, with every mass set to 25 u, melted the middle of the stack at 5000 K, held it at 3200 K for 4.5 ps, cooled it to 1400 K in 9 ps and then to 100 K, and relaxed it. r²SCAN at 500 eV (PAW, Γ point, dipole correction) then relaxed it for up to 12 steps, towards 0.12 eV/Å. Atoms tagged 0 stayed where the potentials put them, and those tagged 2 moved as one body. The undoped stacks' and crystalline oxides' values were calculated beforehand in the DFT code, with the same PAW files. A threshold shift is the vacuum step of a blank, which is the same stack with a layer of HfO₂, less this stack's.", "check_against_measurements": "This method missed its check: for six elements, differences between mean shifts were 0.32 V off, where 0.25 was allowed and predicting no change gives 0.44. That supports a large change's direction, and not its size. The other quantities are unchecked. No measured shift was compared for Be. No measured shift was compared for Li.", "limits": "There is no silicon channel, gate metal or fixed charge, and the layer was put at the interface by hand. The potentials have no explicit long-range electrostatics. PET-MAD's energies favour large dipoles more than r²SCAN's do, so it probably exaggerates differences between layers. The slab's free faces can set its gap. The melt's height is fixed by an assumed volume for each oxide, which the added thickness mostly repeats.", "note": "This is one small glass. Its step scatters from glass to glass by 0.6 to 1.2 V, depending on the layer, so only the mean of many is a prediction. A state's shares are as the DFT code divides it among the atoms, and another division would give other shares.", "zero_of_the_shifts": "The blank only adds HfO₂ to HfO₂, which should shift nothing, yet its vacuum step lies 0.26 ± 0.05 V from that of the stack with no layer, for an unknown cause. So the zero of these shifts is unsure by about that much, and those from the blank were mostly more negative than the measured ones. This layer's mean shift is negative from the blank and positive from the stack with no layer, so the calculation doesn't show which way it moves a threshold.", "threshold_shift_of_all_cells_V": {"mean": -0.21, "standard_error": 0.079, "cells": 128, "mean_from_the_stack_with_no_layer": 0.055}, "r2SCAN": {"vacuum_step_hafnia_less_silica_eV": -1.905, "slab_gap_eV": 3.861, "highest_filled_state_shares": {"O": 0.95, "Si": 0.03, "Hf": 0.0, "Be": 0.02, "Li": 0.0}, "lowest_empty_state_shares": {"O": 0.39, "Si": 0.0, "Hf": 0.6, "Be": 0.0, "Li": 0.0}, "threshold_shift_V": 0.851, "largest_force_left_eV_per_angstrom": 0.119, "dopants": {"Be": {"effective_coordination_number": 3.22, "oxygen_bond_angstrom": 1.565, "share_of_its_oxygens_on_Si": 0.53, "share_of_its_oxygens_on_Hf": 0.53}, "Li": {"effective_coordination_number": 3.33, "oxygen_bond_angstrom": 2.03, "share_of_its_oxygens_on_Si": 0.88, "share_of_its_oxygens_on_Hf": 0.62}}, "Si_O_Si_bridges": 39, "oxygens_on_one_Si": 18, "O_O_bonds": 0}, "structure_from_the_learned_potentials": {"cell_angstrom": [10.5, 10.5, 28.0], "elements": "O Si O O O Si Si Si Si O O Si O O Si O O Si O O O Si O O O O O Si Si Si O O O O O Si O Si O Si O O O Si Si O O O Si Si O O Si O Si O O O O O O Si O O Si O O O O O O Si Hf O O Hf O Hf O Hf O O Hf O Hf O O O O O Hf Hf Hf O O Hf O O O Hf O Hf O Hf O O O O Hf Hf Hf Hf O Hf O O O Hf O O O O O Hf O Hf O O O O Hf O O O O Hf O O O O O Hf O O O O Be O Be Li Be O Li O Be O Be O Be", "tags": "000101101000011110101101111000110100010111000001100111101000011001010111222211211122221111112221221122221111221112222112212122111112211121222211111111111111111", "positions_angstrom": [[9.705, 2.914, 5.553], [5.353, 4.503, 6.963], [2.316, 9.972, 6.077], [6.168, 5.081, 10.979], [0.91, 6.389, 7.893], [8.99, 9.965, 11.424], [6.801, 0.977, 13.236], [0.956, 6.766, 6.294], [1.038, 6.415, 11.89], [6.154, 0.969, 8.159], [7.594, 1.298, 5.991], [10.492, 2.656, 8.703], [0.578, 3.699, 7.607], [5.934, 5.748, 15.193], [4.374, 2.517, 12.322], [1.297, 6.907, 10.373], [2.137, 10.09, 10.483], [9.18, 1.547, 6.329], [4.837, 10.324, 10.548], [6.654, 5.392, 6.584], [0.741, 4.755, 12.038], [3.439, 10.272, 11.44], [1.204, 1.643, 9.081], [2.462, 0.721, 15.484], [4.139, 7.678, 14.61], [7.698, 0.232, 12.089], [9.956, 2.589, 12.842], [7.882, 5.614, 7.59], [3.874, 9.891, 6.614], [2.011, 6.292, 9.079], [6.008, 0.126, 14.456], [8.506, 6.337, 10.564], [5.508, 2.968, 6.446], [2.528, 6.448, 12.584], [10.183, 0.298, 5.98], [0.75, 9.684, 6.543], [4.953, 0.424, 5.911], [7.721, 7.566, 9.827], [9.308, 1.839, 7.928], [3.98, 3.763, 9.56], [10.094, 0.281, 10.507], [3.914, 3.668, 11.234], [0.666, 5.363, 5.471], [6.073, 1.426, 6.593], [3.725, 6.947, 6.776], [9.153, 5.271, 6.745], [5.13, 4.514, 8.584], [2.601, 4.722, 9.402], [9.974, 3.671, 11.661], [10.303, 4.247, 6.286], [4.221, 5.457, 6.319], [10.201, 3.352, 10.104], [0.924, 0.113, 9.54], [9.816, 9.616, 12.778], [7.651, 4.943, 10.444], [3.804, 10.355, 8.178], [3.351, 1.222, 12.227], [2.442, 7.147, 5.84], [4.506, 8.368, 6.539], [0.769, 9.697, 8.176], [0.193, 8.203, 6.077], [5.613, 6.986, 14.186], [6.2, 7.619, 10.305], [7.91, 7.113, 8.24], [4.909, 0.551, 9.128], [3.51, 9.098, 12.52], [7.689, 4.542, 8.811], [4.22, 2.136, 9.32], [3.37, 6.848, 8.373], [5.831, 1.866, 12.293], [8.496, 8.898, 10.32], [1.512, 2.01, 15.353], [0.979, 6.497, 22.091], [0.971, 2.494, 20.523], [0.979, 5.02, 20.707], [4.477, 1.243, 22.103], [6.323, 3.696, 18.85], [2.324, 9.898, 17.102], [2.729, 5.346, 22.523], [7.907, 2.4, 18.268], [2.841, 8.958, 18.849], [1.694, 2.947, 14.073], [6.227, 3.906, 20.997], [6.229, 0.094, 22.529], [0.976, 1.239, 22.102], [7.975, 10.273, 20.708], [7.63, 1.974, 14.18], [2.656, 3.746, 18.884], [4.513, 9.485, 16.838], [1.599, 3.04, 16.648], [2.567, 4.972, 17.144], [1.131, 2.183, 18.48], [7.978, 6.495, 22.093], [4.474, 7.743, 20.515], [0.977, 10.275, 20.701], [9.154, 2.993, 14.751], [2.726, 2.536, 22.477], [7.972, 2.496, 20.517], [4.532, 4.0, 16.994], [6.305, 10.357, 16.482], [6.23, 7.786, 22.471], [7.977, 1.244, 22.101], [4.478, 10.271, 20.714], [2.727, 3.904, 21.001], [9.792, 4.855, 14.903], [9.472, 8.005, 14.993], [0.55, 0.364, 17.759], [2.441, 5.573, 15.177], [6.227, 9.158, 20.999], [9.726, 9.16, 20.987], [4.467, 2.551, 18.412], [2.634, 4.552, 13.499], [6.267, 9.069, 18.854], [4.478, 6.49, 22.098], [2.721, 7.788, 22.468], [9.72, 2.54, 22.479], [7.973, 7.746, 20.508], [10.121, 6.358, 16.047], [0.844, 5.794, 17.473], [9.728, 5.351, 22.521], [4.477, 5.019, 20.708], [7.821, 3.507, 16.57], [9.728, 7.791, 22.458], [4.552, 7.991, 18.379], [4.474, 2.492, 20.518], [2.726, 9.157, 20.993], [7.453, 8.726, 16.536], [9.773, 3.039, 18.709], [9.421, 9.01, 18.734], [5.928, 1.416, 17.681], [7.844, 7.797, 18.354], [9.729, 0.096, 22.519], [6.228, 5.344, 22.521], [8.324, 0.624, 17.433], [6.906, 7.908, 14.126], [6.374, 4.988, 16.952], [2.723, 0.094, 22.522], [8.452, 6.27, 17.123], [7.977, 5.023, 20.706], [0.98, 7.745, 20.504], [6.224, 2.537, 22.472], [9.726, 3.908, 21.002], [2.982, 1.212, 18.251], [10.474, 7.137, 12.754], [8.424, 4.096, 11.606], [1.897, 8.317, 16.026], [9.934, 8.287, 13.519], [4.225, 3.436, 13.65], [7.95, 8.174, 15.159], [0.039, 0.813, 13.263], [3.017, 7.251, 15.688], [10.428, 1.575, 15.28], [4.016, 9.781, 14.3], [5.064, 6.738, 12.652], [5.751, 6.512, 11.252], [3.632, 6.682, 17.157], [3.676, 7.586, 12.914], [6.113, 6.527, 18.241], [9.578, 10.294, 17.89]]}, "structure_after_r2SCAN": {"cell_angstrom": [10.5, 10.5, 28.0], "elements": "O Si O O O Si Si Si Si O O Si O O Si O O Si O O O Si O O O O O Si Si Si O O O O O Si O Si O Si O O O Si Si O O O Si Si O O Si O Si O O O O O O Si O O Si O O O O O O Si Hf O O Hf O Hf O Hf O O Hf O Hf O O O O O Hf Hf Hf O O Hf O O O Hf O Hf O Hf O O O O Hf Hf Hf Hf O Hf O O O Hf O O O O O Hf O Hf O O O O Hf O O O O Hf O O O O O Hf O O O O Be O Be Li Be O Li O Be O Be O Be", "tags": "000101101000011110101101111000110100010111000001100111101000011001010111222211211122221111112221221122221111221112222112212122111112211121222211111111111111111", "positions_angstrom": [[9.705, 2.914, 5.553], [5.353, 4.503, 6.963], [2.316, 9.972, 6.077], [6.18, 5.007, 10.941], [0.91, 6.389, 7.893], [9.054, 9.922, 11.358], [6.902, 0.969, 13.117], [0.956, 6.766, 6.294], [1.129, 6.387, 11.866], [6.154, 0.969, 8.159], [7.594, 1.298, 5.991], [10.492, 2.656, 8.703], [0.578, 3.699, 7.607], [6.106, 5.698, 15.035], [4.493, 2.45, 12.297], [1.286, 6.934, 10.354], [2.172, 10.105, 10.475], [9.18, 1.547, 6.329], [4.891, 10.272, 10.515], [6.654, 5.392, 6.584], [0.797, 4.747, 11.961], [3.498, 10.22, 11.404], [1.204, 1.643, 9.081], [2.624, 0.614, 15.254], [4.292, 7.63, 14.501], [7.778, 0.2, 11.995], [10.053, 2.54, 12.72], [7.882, 5.614, 7.59], [3.874, 9.891, 6.614], [2.011, 6.292, 9.079], [6.087, 0.084, 14.281], [8.502, 6.321, 10.574], [5.508, 2.968, 6.446], [2.653, 6.395, 12.452], [10.183, 0.298, 5.98], [0.75, 9.684, 6.543], [4.953, 0.424, 5.911], [7.737, 7.548, 9.813], [9.308, 1.839, 7.928], [3.994, 3.766, 9.575], [10.128, 0.277, 10.468], [3.906, 3.643, 11.278], [0.666, 5.363, 5.471], [6.073, 1.426, 6.593], [3.725, 6.947, 6.776], [9.153, 5.271, 6.745], [5.13, 4.514, 8.584], [2.617, 4.729, 9.438], [10.02, 3.688, 11.617], [10.303, 4.247, 6.286], [4.221, 5.457, 6.319], [10.188, 3.414, 10.052], [0.958, 0.11, 9.522], [9.907, 9.572, 12.691], [7.68, 4.91, 10.443], [3.804, 10.355, 8.178], [3.489, 1.149, 12.225], [2.442, 7.147, 5.84], [4.506, 8.368, 6.539], [0.769, 9.697, 8.176], [0.193, 8.203, 6.077], [5.752, 6.936, 14.045], [6.212, 7.586, 10.267], [7.91, 7.113, 8.24], [4.909, 0.551, 9.128], [3.558, 9.028, 12.455], [7.689, 4.542, 8.811], [4.229, 2.133, 9.364], [3.37, 6.848, 8.373], [5.969, 1.874, 12.142], [8.544, 8.865, 10.265], [1.695, 1.924, 15.111], [1.186, 6.386, 21.853], [1.177, 2.384, 20.285], [1.185, 4.909, 20.469], [4.683, 1.132, 21.866], [6.518, 3.602, 18.634], [2.482, 9.796, 16.892], [2.935, 5.235, 22.285], [8.096, 2.301, 18.056], [3.031, 8.858, 18.627], [1.857, 2.866, 13.828], [6.433, 3.795, 20.759], [6.435, -0.016, 22.292], [1.182, 1.129, 21.865], [8.181, 10.162, 20.471], [7.74, 1.923, 14.092], [2.845, 3.641, 18.656], [4.669, 9.419, 16.633], [1.814, 2.944, 16.411], [2.751, 4.875, 16.924], [1.315, 2.089, 18.237], [8.184, 6.385, 21.856], [4.68, 7.632, 20.278], [1.183, 10.164, 20.464], [9.305, 2.922, 14.638], [2.932, 2.426, 22.24], [8.179, 2.385, 20.28], [4.728, 3.909, 16.789], [6.462, 10.288, 16.28], [6.436, 7.675, 22.233], [8.183, 1.133, 21.864], [4.684, 10.16, 20.477], [2.933, 3.793, 20.764], [9.981, 4.776, 14.729], [9.595, 8.027, 14.937], [0.727, 0.269, 17.534], [2.628, 5.49, 14.978], [6.433, 9.047, 20.761], [9.932, 9.05, 20.75], [4.644, 2.454, 18.184], [2.833, 4.468, 13.288], [6.459, 8.985, 18.642], [4.684, 6.38, 21.86], [2.927, 7.678, 22.231], [9.926, 2.429, 22.242], [8.179, 7.635, 20.271], [10.36, 6.314, 15.815], [1.026, 5.679, 17.26], [9.934, 5.24, 22.283], [4.683, 4.909, 20.47], [8.016, 3.442, 16.394], [9.934, 7.68, 22.221], [4.751, 7.916, 18.153], [4.68, 2.381, 20.28], [2.932, 9.046, 20.756], [7.53, 8.624, 16.348], [9.966, 2.944, 18.479], [9.61, 8.92, 18.482], [6.122, 1.333, 17.486], [8.041, 7.696, 18.125], [9.935, -0.015, 22.281], [6.434, 5.233, 22.284], [8.508, 0.534, 17.191], [7.056, 7.842, 13.923], [6.555, 4.903, 16.769], [2.929, -0.017, 22.284], [8.678, 6.203, 16.902], [8.183, 4.912, 20.468], [1.186, 7.634, 20.267], [6.43, 2.426, 22.235], [9.932, 3.797, 20.764], [3.165, 1.112, 18.017], [10.657, 7.093, 12.851], [8.464, 4.1, 11.629], [2.013, 8.186, 15.851], [10.066, 8.297, 13.486], [4.398, 3.337, 13.648], [8.068, 8.089, 14.998], [0.188, 0.786, 13.056], [3.17, 7.151, 15.531], [10.608, 1.497, 15.087], [4.132, 9.753, 14.188], [5.132, 6.658, 12.555], [5.782, 6.449, 11.168], [3.806, 6.589, 16.978], [3.77, 7.528, 12.835], [6.309, 6.436, 18.049], [9.759, 10.194, 17.624]]}, "run_times": ["melt and quench of 2 cells with the learned potential PET-MAD, 64 runs (159 atoms): 2,230 to 5,603 s each on 4 vCPUs (AMD EPYC, Intel Xeon).", "r²SCAN relaxation, 128 runs (159 atoms): 107 to 1,411 s each on 16 vCPUs (AMD EPYC, Intel Xeon).", "HSE06 single point, 4 runs (159 atoms): 487 to 757 s each on 16 vCPUs (AMD EPYC, Intel Xeon)."]}